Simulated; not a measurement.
{"formula": "LaYAl3", "space_group": "Cmcm", "property": "orbital make-up of the electronic states", "method": {"name": "r²SCAN, with Löwdin's projections of the states", "program": "our DFT code", "known_error": "In our tests on 61 crystals, our DFT code and VASP agreed within 0.05 eV on a centre and 1 point on a share nine times in ten, but another choice of orbitals often changes a share by 10 to 60% of itself, and typically moves a centre by 0.1 eV, or by 0.3 for an early metal's d and 0.7 for a metal's p."}, "notes": ["Our DFT code projects the states on free atoms' orbitals, made orthogonal by Löwdin's method, and our own script averages over energy, so counts and shares are approximate.", "A shell's centre is the mean energy of the middle 80% of its filled states, over all its element's atoms, and its marks are the means around their 10% and 90% points. Its count includes its share of the bonds, so a formally empty shell has one too.", "Energies are from the Fermi level, and states are counted down to −12 eV, or −17 for La 5d, Y 4d and Al 3p. A shell may have gaps between its marks, so its centre is a mean and needn't be a level. Weight in a distant band can pull a mark far out, and the centre too.", "Densities of states are of both spins, and are converged to about 5%, except beside narrow peaks and in dips. Those at the Fermi level are averaged over about 0.1 eV, so beside a steep edge they take in its tail.", "The rest of the states lies in shells that aren't named, such as most elements' outer s, or in no orbital, as between the atoms. Most metals' empty p shells aren't projected on, so their neighbours' counts and shares take in part of that weight.", "The d shells of La and Y are wide enough to take in part of the neighbours' states, so their weight in the filled states and at the Fermi level can be too high.", "The f shell of La is empty in the free atom, so its count is mixed in from other states, and its weight in the filled states and at the Fermi level depends much on the projection."], "values": {"filled_shells": {"La 5d": {"electrons_per_atom": 2.1, "centre_eV": -1.47, "lower_mark_eV": -5.3, "upper_mark_eV": -0.2}, "La 4f": {"electrons_per_atom": 0.1, "centre_eV": -1.26, "lower_mark_eV": -3.9, "upper_mark_eV": -0.2}, "Y 4d": {"electrons_per_atom": 1.9, "centre_eV": -1.31, "lower_mark_eV": -4.5, "upper_mark_eV": -0.2}, "Al 3p": {"electrons_per_atom": 2.4, "centre_eV": -1.87, "lower_mark_eV": -5.5, "upper_mark_eV": -0.4}}, "states_at_the_fermi_level_per_eV_per_atom": 0.53, "mean_states_per_eV_per_atom_in_ranges_from_the_fermi_level": {"−1.5 to 0 eV": 0.87, "−0.3 to 0 eV": 0.68, "0 to 0.3 eV": 0.53, "0 to 1.5 eV": 0.46}, "shares_at_the_fermi_level_percent": {"Y 4d": 34, "La 5d": 31, "Al 3p": 29, "La 4f": 2, "the rest": 4}, "states_at_the_fermi_level_per_eV_per_atom_of_its_element": {"La 5d": 0.82, "La 4f": 0.05, "Y 4d": 0.89, "Al 3p": 0.26}}, "structure": {"cell": {"a": 4.441, "b": 26.592, "c": 4.356}, "sites": [["La", "4c", 0, 0.0748, 0.25], ["Y", "4c", 0, 0.7956, 0.25], ["Al", "4c", 0, 0.3783, 0.25], ["Al", "4c", 0, 0.4755, 0.25], ["Al", "4c", 0, 0.6765, 0.25]], "relaxed_in": "r²SCAN", "starting_structure": "a calculated one from the Alexandria database"}, "ground_state": {"method": "r²SCAN", "program": "our DFT code", "energy_above_hull_meV_per_atom": 48, "magnetic_order": "none"}, "notes_on_the_results": {"notes": ["Within 1.5 eV of the Fermi level the density of states, per eV and atom and averaged over about 0.1 eV, is highest (1.46) at −0.55 eV. It stays above half of that from −1.03 to −0.18 eV. Within 1.5 eV of the Fermi level it is lowest (0.25) at +1.20 eV."]}, "run_times": {"this_property": ["Our DFT code, r²SCAN single point with density of states (10 atoms, 8×8×8 k-mesh, 15×15×15 k-mesh for the density of states): 59 s on 16 vCPUs (AMD EPYC)."]}}